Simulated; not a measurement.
{"formula": "EuIn2As2", "space_group": "P6_3/mmc", "property": "Bader charges", "method": {"name": "r²SCAN+rVV10, with Bader's analysis of the density", "program": "our DFT code", "known_error": "In our tests on over 100 crystals, our DFT code's and VASP's mean charges of an element differed by 0.01 e in the median, and by about 0.3 e at most, in perchlorates, where our DFT code's match a calculation with all the electrons."}, "notes": ["A Bader charge is not an oxidation state: in a salt it's usually smaller, and in an alloy it also counts how the atoms share the space.", "Our own script averages the atoms' charges, and gives any maximum of the density on a bond between two like atoms of a non-metal or metalloid to those atoms.", "Electrons between the atoms, as in an electride, count as an atom's unless the density has a maximum there.", "The remaining notes are on the crystal's structure and ground state.", "r²SCAN can make the volume of a compound of divalent Eu 5% too small."], "caution": "The crystal's structure or ground state is in some doubt; see the notes after the results.", "structure": {"cell": {"a": 4.216, "c": 17.769}, "sites": [["Eu", "2a", 0, 0, 0], ["In", "4f", "1/3", "2/3", 0.1718], ["As", "4f", "1/3", "2/3", 0.6053]], "relaxed_in": "r²SCAN+rVV10", "starting_structure": "a measured one from the Crystallography Open Database"}, "values": {"mean_charges_e": {"Eu": 1.35, "In": 0.57, "As": -1.24}, "mean_basin_volumes_Å3": {"Eu": 20.7, "In": 26.4, "As": 31.6}}, "ground_state": {"method": "r²SCAN+rVV10", "program": "our DFT code", "energy_above_hull_meV_per_atom": 0, "magnetic_order": "ferromagnetic", "kind_of_order_is_decided_in_this_method": false}, "notes_on_the_results": {"notes": ["The remaining notes are on the crystal's structure and ground state.", "The magnetic order is undecided, since the lowest states are too close to rank with confidence.", "r²SCAN puts europium's filled 4f states too high, which often closes a gap, and then makes its magnetic order unreliable. In that functional the crystal's electrons nearly fill whole bands, so the real one may well be a semiconductor.", "r²SCAN+rVV10 can choose the wrong magnetic order in a metal."]}, "run_times": {"this_property": ["Our DFT code, r²SCAN+rVV10 single point with Bader charges (10 atoms, 576 k-points, spin-polarised): 47 s on 16 vCPUs (AMD EPYC)."]}}